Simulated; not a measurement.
{"series": "hfac* + CH3OH* → Hhfac* + CH3O* (Hhfac is hexafluoroacetylacetone (enol), C5H2O2F6) (hfac is hexafluoroacetylacetonate, C5HO2F6), on the clean faces of conductors", "what_changes": "the face", "about": "These values are gathered from the members' own records, and the series may have further members that aren't given here. A pair of members is compared in the methods that have both. The methods disagree on it if two put it in opposite orders, each by more than any stated margin, and it's otherwise too close to tell if one is within that margin. Signs are counted likewise. A percentage is null where the mean size is within the margin. Agreement between methods doesn't show that they're right.", "quantities": [{"quantity": "the reaction's energy, in eV", "methods_and_checks": ["Plane-wave PAW DFT. rev-vdW-DF2 made the structures and vibrations, from starts that learned potentials proposed, and r²SCAN+rVV10, optB88-vdW and RPBE are single points on those structures. optB88-vdW is close kin to rev-vdW-DF2, so their agreement shows little, and RPBE has no dispersion, so it binds large fragments too weakly. A star marks what is adsorbed. Each fragment is alone in its cell on a clean face, where a film that grows is crowded and rough. Energies are electronic, with no zero-point energy unless they say so. Against 9 binding energies of H, O and small molecules on Ru, Rh and Ir, derived from measurements, the mean absolute error was 0.33 eV (29% of the mean size) in rev-vdW-DF2, 0.49 (43%) in r²SCAN+rVV10, 0.33 (29%) in optB88-vdW and 0.29 (25%) in RPBE. In rev-vdW-DF2, all of them were too strong. RPBE's error is mostly that of NH₃ and two alkanes, which it binds too weakly or not at all. In rev-vdW-DF2, 7 differences between them of over 0.2 eV (0.61 on average) were 25% off, and 100% had the right sign. So rev-vdW-DF2 missed our pass mark (0.2 eV and 25%, with differences under 50% off and 85% right in sign). Trends between faces are barely tested. No measured case had a halogen, a precursor or a large ligand, or was on Mo or a compound."], "members": [{"member": "Ir(100)", "rev-vdW-DF2": -0.34, "r²SCAN+rVV10": -0.4, "optB88-vdW": -0.32, "RPBE": -0.08}, {"member": "Ir(111)", "rev-vdW-DF2": 0.13, "r²SCAN+rVV10": 0.12, "optB88-vdW": 0.15, "RPBE": 0.28}, {"member": "Ir(211)", "rev-vdW-DF2": -0.36, "r²SCAN+rVV10": -0.46, "optB88-vdW": -0.36, "RPBE": -0.14}, {"member": "Rh(100)", "rev-vdW-DF2": -0.37, "r²SCAN+rVV10": -0.44, "optB88-vdW": -0.35, "RPBE": -0.11}, {"member": "Rh(111)", "rev-vdW-DF2": -0.13, "r²SCAN+rVV10": -0.16, "optB88-vdW": -0.1, "RPBE": 0.05}, {"member": "Rh(211)", "rev-vdW-DF2": -0.36, "r²SCAN+rVV10": -0.34, "optB88-vdW": -0.39, "RPBE": -0.63}, {"member": "Ru(0001)", "rev-vdW-DF2": -0.22, "r²SCAN+rVV10": -0.22, "optB88-vdW": -0.22, "RPBE": -0.09}], "agreement": {"margin": 0.05, "all methods but RPBE": {"on_each_member's_sign": {"agree": 7, "disagree": 0}, "on_each_pair's_order": {"agree": 15, "disagree": 1, "too_close_to_tell": 5}}, "all methods": {"on_each_member's_sign": {"agree": 6, "disagree": 0, "too_close_to_tell": 1}, "on_each_pair's_order": {"agree": 12, "disagree": 3, "too_close_to_tell": 6}}, "r²SCAN+rVV10 against rev-vdW-DF2": {"on_each_member's_sign": {"agree": 7, "disagree": 0}, "on_each_pair's_order": {"agree": 15, "disagree": 0, "too_close_to_tell": 6}, "mean_difference": -0.0357, "mean_absolute_difference_as_percent_of_the_mean_size": 15.2, "mean_absolute_difference_in_changes_between_members_as_percent_of_their_mean_size": 26.2}, "optB88-vdW against rev-vdW-DF2": {"on_each_member's_sign": {"agree": 7, "disagree": 0}, "on_each_pair's_order": {"agree": 15, "disagree": 0, "too_close_to_tell": 6}, "mean_difference": 0.00857, "mean_absolute_difference_as_percent_of_the_mean_size": 6.3, "mean_absolute_difference_in_changes_between_members_as_percent_of_their_mean_size": 11.4}, "RPBE against rev-vdW-DF2": {"on_each_member's_sign": {"agree": 6, "disagree": 0, "too_close_to_tell": 1}, "on_each_pair's_order": {"agree": 12, "disagree": 0, "too_close_to_tell": 9}, "mean_difference": 0.133, "mean_absolute_difference_as_percent_of_the_mean_size": 77.0, "mean_absolute_difference_in_changes_between_members_as_percent_of_their_mean_size": 91.4}}}, {"quantity": "the barrier, as the rise from the reactants to the highest of them, the top and the products, in eV", "methods_and_checks": ["Plane-wave PAW DFT. rev-vdW-DF2 made the structures and vibrations, from starts that learned potentials proposed, and r²SCAN+rVV10, optB88-vdW and RPBE are single points on those structures. optB88-vdW is close kin to rev-vdW-DF2, so their agreement shows little, and RPBE has no dispersion, so it binds large fragments too weakly. A star marks what is adsorbed. Each fragment is alone in its cell on a clean face, where a film that grows is crowded and rough. Energies are electronic, with no zero-point energy unless they say so. Against 15 barriers of small molecules on Ru, Rh, Ir and NiAl, derived from measurements (three are those of functionals that match molecular beams, one of them RPBE), the mean absolute error was 0.41 eV (46% of the mean size) in rev-vdW-DF2, 0.50 (55%) in r²SCAN+rVV10, 0.35 (39%) in optB88-vdW and 0.16 (18%) in RPBE. On average rev-vdW-DF2 put the 7 from the gas 0.56 eV (77%) too low, the 5 splittings on the surface 0.29 eV (31%) too low and the 3 recombinations 0.28 eV (22%) too high. In rev-vdW-DF2, 29 differences between them of over 0.2 eV (0.87 on average) were 58% off, and 86% had the right sign. So rev-vdW-DF2 missed our pass mark (0.2 eV and 25%, with differences under 50% off and 85% right in sign). RPBE met it. Trends between faces are barely tested. No measured case had a halogen, a precursor or a large ligand, or was on Mo or a silicide."], "members": [{"member": "Ir(100)", "rev-vdW-DF2": 0.36, "r²SCAN+rVV10": 0.39, "optB88-vdW": 0.38, "RPBE": 0.83}, {"member": "Ir(111)", "note": "The minimum just before the top, with the reactants side by side, lies 0.42 eV below them apart, so the barrier from there is that much higher.", "rev-vdW-DF2": 0.13, "r²SCAN+rVV10": 0.12, "optB88-vdW": 0.15, "RPBE": 0.28}, {"member": "Ir(211)", "rev-vdW-DF2": 0.18, "r²SCAN+rVV10": 0.17, "optB88-vdW": 0.17, "RPBE": 0.76}, {"member": "Rh(100)", "note": "The minimum just before the top, with the reactants side by side, lies 0.33 eV below them apart, so the barrier from there is that much higher.", "rev-vdW-DF2": 0.0, "r²SCAN+rVV10": 0.0, "optB88-vdW": 0.0, "RPBE": 0.28}, {"member": "Rh(111)", "note": "In DFT a rough band between a minimum of the reactants and one of the products showed no saddle above both, so the top is the highest minimum on it. The minimum just before the top, with the reactants side by side, lies 0.41 eV below them apart, so the barrier from there is that much higher.", "rev-vdW-DF2": 0.11, "r²SCAN+rVV10": 0.11, "optB88-vdW": 0.13, "RPBE": 0.35}, {"member": "Rh(211)", "rev-vdW-DF2": 0.34, "r²SCAN+rVV10": 0.42, "optB88-vdW": 0.27, "RPBE": 0.19}, {"member": "Ru(0001)", "note": "The minimum just before the top, with the reactants side by side, lies 0.23 eV below them apart, so the barrier from there is that much higher.", "rev-vdW-DF2": 0.05, "r²SCAN+rVV10": 0.09, "optB88-vdW": 0.03, "RPBE": 0.33}], "agreement": {"margin": 0.05, "all methods but RPBE": {"on_each_member's_sign": {"agree": 5, "disagree": 0, "too_close_to_tell": 2}, "on_each_pair's_order": {"agree": 14, "disagree": 0, "too_close_to_tell": 7}}, "all methods": {"on_each_member's_sign": {"agree": 5, "disagree": 0, "too_close_to_tell": 2}, "on_each_pair's_order": {"agree": 8, "disagree": 5, "too_close_to_tell": 8}}, "r²SCAN+rVV10 against rev-vdW-DF2": {"on_each_member's_sign": {"agree": 5, "disagree": 0, "too_close_to_tell": 2}, "on_each_pair's_order": {"agree": 15, "disagree": 0, "too_close_to_tell": 6}, "mean_difference": 0.0186, "mean_absolute_difference_as_percent_of_the_mean_size": 14.5, "mean_absolute_difference_in_changes_between_members_as_percent_of_their_mean_size": 23.1}, "optB88-vdW against rev-vdW-DF2": {"on_each_member's_sign": {"agree": 5, "disagree": 0, "too_close_to_tell": 2}, "on_each_pair's_order": {"agree": 16, "disagree": 0, "too_close_to_tell": 5}, "mean_difference": -0.00571, "mean_absolute_difference_as_percent_of_the_mean_size": 13.7, "mean_absolute_difference_in_changes_between_members_as_percent_of_their_mean_size": 22.0}, "RPBE against rev-vdW-DF2": {"on_each_member's_sign": {"agree": 5, "disagree": 0, "too_close_to_tell": 2}, "on_each_pair's_order": {"agree": 9, "disagree": 5, "too_close_to_tell": 7}, "mean_difference": 0.264, "mean_absolute_difference_as_percent_of_the_mean_size": 183.8, "mean_absolute_difference_in_changes_between_members_as_percent_of_their_mean_size": 165.9}}}]}